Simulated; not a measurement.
{"formula": "Ta3GeB", "space_group": "Cmcm", "property": "Bader charges", "method": {"name": "r²SCAN, with Bader's analysis of the density", "program": "our DFT code", "known_error": "In our tests on over 100 crystals, our DFT code's and VASP's mean charges of an element differed by 0.01 e in the median, and by about 0.3 e at most, in perchlorates, where our DFT code's match a calculation with all the electrons."}, "notes": ["Sites are numbered by element in the order of the structure's list, and are given only where an element's atoms differ by 0.05 e or more.", "A Bader charge is not an oxidation state: in a salt it's usually smaller, and in an alloy it also counts how the atoms share the space.", "Our own script averages the atoms' charges, and gives any maximum of the density on a bond between two like atoms of a non-metal or metalloid to those atoms.", "Electrons between the atoms, as in an electride, count as an atom's unless the density has a maximum there.", "The values leave out spin–orbit coupling."], "structure": {"cell": {"a": 3.398, "b": 10.415, "c": 8.471}, "sites": [["Ta", "4c", 0, 0.0518, 0.25], ["Ta", "8f", 0, 0.363, 0.0575], ["Ge", "4c", 0, 0.7442, 0.25], ["B", "4a", 0, 0, 0]], "relaxed_in": "r²SCAN", "starting_structure": "a calculated one from the Open Quantum Materials Database"}, "values": {"mean_charges_e": {"Ta": 1.05, "Ge": -1.36, "B": -1.79}, "charges_of_unlike_sites_e": {"Ta1": 1.12, "Ta2": 1.01}, "mean_basin_volumes_Å3": {"Ta": 14.8, "Ge": 18.7, "B": 11.9}}, "ground_state": {"method": "r²SCAN", "program": "our DFT code", "energy_above_hull_meV_per_atom": 61, "magnetic_order": "none"}, "notes_on_the_results": {"notes": ["The remaining notes are on the crystal's structure and ground state.", "Spin–orbit coupling takes the ground state's density of states at the Fermi level from 0.26 to 0.19 per eV per atom."]}, "run_times": {"this_property": ["Our DFT code, r²SCAN single point with Bader charges (10 atoms, 576 k-points): 35 s on 4 vCPUs (AMD EPYC)."]}}